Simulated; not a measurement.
{"formula": "MgInGa6", "space_group": "P4/mmm", "property": "optical response and colour of a metal", "method": {"name": "r²SCAN", "program": "dft", "known_error": "In our tests on 21 metals, its reflectance near 633 nm missed the measured one by 4 percentage points in the median, but by 19 to 28 in copper, TiN and AuAl₂, and in an earlier test by 38 in VN."}, "notes": ["The spectrum is that of independent particles, without local fields or spin–orbit coupling. The free electrons' damping isn't calculated, but taken as 0.1 eV. The transitions between bands are smeared by 0.1 eV, and their lifetimes, which would smooth peaks and dips, are left out.", "A reflectance is a flat surface's at normal incidence, and the colour is that of its mirror reflection in daylight. They and ε are means over polarisations. The film is free-standing and has that mean ε, and the sunlight is AM1.5G. The sphere is far smaller than the wavelength, and a value for a range is a mean over photon energy.", "The lowest plasmon is taken as the first energy at which ε₁ rises through zero with an ε₂ under 2, or under 5 if that zero is sharp. The strongest peak of energy loss can lie far higher. Over 8 eV ε₁ often grazes zero, so the plasmon can be many eV wide, and another zero could have counted. Its energy hasn't been tested against measurement."], "values": {"unscreened_plasma_energy_of_free_electrons_eV": 9.17, "least_unscreened_plasma_energy_over_polarisations_eV": 8.78, "polarisation_of_plasmon_and_onset": "none, as they are those of the mean ε", "lowest_plasmon_eV": 13.16, "interband_onset_eV": null, "reflectance_percent": {"450 nm": 91, "550 nm": 91, "633 nm": 91, "650 nm": 91}, "permittivity_at_633_nm": {"ε1": -53, "ε2": 19}, "interband_ε2": {"0.5 eV": 214, "0.75 eV": 157, "1 eV": 124, "1.25 eV": 68, "1.5 eV": 44, "2 eV": 17, "3 eV": 5.8, "5 eV": 1.2}, "plasmonic_quality_−ε1/ε2_at_633_nm": 2.7, "colour_CIELAB": {"L*": 96, "a*": 0, "b*": 0, "C*": 0}, "sunlight_absorbed_by_an_opaque_piece_percent": 9, "daylight_through_a_10_nm_film_percent": 10, "width_of_hyperbolic_range_eV": 0.0, "absorption_of_a_small_sphere_in_water_um2_per_um3": {"400 to 700 nm": 2.7, "700 to 1350 nm": 0.72}, "mean_interband_ε2_from_800_to_2500_nm": 116}, "structure": {"cell": {"a": 4.232, "c": 8.484}, "sites": [["Mg", "1a", 0, 0, 0], ["In", "1b", 0, 0, 0.5], ["Ga", "1c", 0.5, 0.5, 0], ["Ga", "1d", 0.5, 0.5, 0.5], ["Ga", "4i", 0, 0.5, 0.2386]], "relaxed_in": "r²SCAN", "starting_structure": "a calculated one from the Alexandria database"}, "ground_state": {"method": "r²SCAN", "program": "dft", "energy_above_hull_meV_per_atom": 119, "magnetic_order": "none"}, "notes_on_the_results": {"notes": ["The free electrons' plasma energy is 9.17 eV (9.4 across c and 8.8 along c). With the transitions between bands, the lowest plasmon lies at 13.16 eV, where the mean ε₁ rises through zero and ε₂, with the free electrons' part, is 0.06.", "The mean ε₂ of the transitions between bands is already over 1 at 0.3 eV, the lowest energy that is looked at, so no onset is given. A clear window, in which it stays under 1 just above the plasmon, is looked for only where the plasmon lies under 5 eV.", "The absorption of a small sphere of it in water has no strong, clear peak between 0.5 and 5 eV, but rises to 31 μm² per μm³ by 5 eV. The sphere's plasmon needs ε₁ near −3.5 and a small ε₂."]}, "run_times": {"this_property": ["r²SCAN single point with independent-particle optics (8 atoms, 384 k-points, 192-point k-mesh for the optics, 99 bands, k·p interpolation between the k-points): 76 s on 4 vCPUs (AMD EPYC)."]}}